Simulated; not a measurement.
{"formula": "La3Pd2Zn2Si4", "space_group": "Immm", "property": "Bader charges", "method": {"name": "r²SCAN, with Bader's analysis of the density", "program": "our DFT code", "known_error": "In our tests on over 100 crystals, our DFT code's and VASP's mean charges of an element differed by 0.01 e in the median, and by about 0.3 e at most, in perchlorates, where our DFT code's match a calculation with all the electrons."}, "notes": ["Sites are numbered by element in the order of the structure's list, and are given only where an element's atoms differ by 0.05 e or more.", "A Bader charge is not an oxidation state: in a salt it's usually smaller, and in an alloy it also counts how the atoms share the space.", "Our own script averages the atoms' charges, and gives any maximum of the density on a bond between two like atoms of a non-metal or metalloid to those atoms.", "Electrons between the atoms, as in an electride, count as an atom's unless the density has a maximum there."], "structure": {"cell": {"a": 4.227, "b": 4.266, "c": 25.154}, "sites": [["La", "2a", 0, 0, 0], ["La", "4j", 0.5, 0, 0.3525], ["Pd", "4j", 0.5, 0, 0.0958], ["Zn", "4i", 0, 0, 0.2498], ["Si", "4i", 0, 0, 0.4521], ["Si", "4j", 0.5, 0, 0.1925]], "relaxed_in": "r²SCAN", "starting_structure": "a calculated one from the Open Quantum Materials Database"}, "values": {"mean_charges_e": {"La": 1.57, "Pd": -1.11, "Zn": -0.01, "Si": -0.62}, "charges_of_unlike_sites_e": {"Si1": -0.56, "Si2": -0.68}, "mean_basin_volumes_Å3": {"La": 21.7, "Pd": 23.5, "Zn": 15.6, "Si": 20.8}}, "ground_state": {"method": "r²SCAN", "program": "our DFT code", "energy_above_hull_meV_per_atom": 22, "magnetic_order": "none"}, "run_times": {"this_property": ["Our DFT code, r²SCAN single point with Bader charges (11 atoms, 400 k-points): 44 s on 4 vCPUs (AMD EPYC)."]}}